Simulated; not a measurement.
{"formula": "BaSrMnTe3", "space_group": "Pnma", "property": "refractive index and optical absorption", "method": {"name": "r²SCAN+rVV10 by independent particles, moved to HSE06's gap, without excitons, local fields, phonons or spin–orbit coupling", "program": "dft", "known_error": "We have no test on magnets, and in our tests on 54 other crystals with direct gaps over 1.2 eV, it missed the refractive index measured below the gap by 3% on average."}, "notes": ["In a magnet one shift for all transitions is crude, and those within an ion's own shell, which colour many such crystals, are missing. If p, d or f levels of Te form a band edge, spin–orbit coupling mixes them, which can brighten a weak or forbidden transition, though not one that parity forbids.", "The onsets share the error of HSE06's gap. In our tests on eight chalcogenides of divalent manganese, HSE06 missed the measured gap by 0.3 eV on average, and was about 1 eV too narrow in the one oxide.", "The remaining notes are on the crystal's structure and ground state.", "Without a U, the gap in r²SCAN+rVV10 of a compound with moments on an open d shell can be several times too narrow.", "With spin–orbit coupling a gap in r²SCAN+rVV10 is usually too narrow, so it needn't be nearer the real one than the gap without.", "r²SCAN+rVV10 can choose the wrong magnetic order, or give one to a crystal that really has none."], "caution": "Some of these results are doubtful; see the notes after them.", "structure": {"cell": {"a": 9.677, "b": 4.698, "c": 18.251}, "sites": [["Ba", "4c", 0.0791, 0.25, 0.2078], ["Sr", "4c", 0.2573, 0.25, 0.9592], ["Mn", "4c", 0.1286, 0.25, 0.6338], ["Te", "4c", 0.0043, 0.25, 0.4015], ["Te", "4c", 0.1887, 0.25, 0.7791], ["Te", "4c", 0.3746, 0.25, 0.5632]], "relaxed_in": "r²SCAN+rVV10", "starting_structure": "a calculated one from the Open Quantum Materials Database"}, "values": {"refractive_index_at_long_wavelengths": 2.53, "electronic_permittivity": 6.41, "refractive_index_at_589_nm": 2.8, "refractive_index_at_589_nm_by_polarisation": {"along a": 2.78, "along b": 2.83, "along c": 2.8}, "birefringence_at_long_wavelengths": 0.028, "birefringence_at_589_nm": 0.042, "abbe_number": null, "onset_of_direct_absorption_at_1_per_μm_eV": 2.44, "onset_above_band_gap_eV": 0.34, "onset_of_direct_absorption_at_10_per_μm_eV": 2.94, "direct_absorption_at_589_nm_per_μm": 0, "efficiency_of_an_ideal_solar_cell_0.5_μm_thick_by_direct_absorption_percent": 11.9}, "ground_state": {"method": "r²SCAN+rVV10", "program": "dft", "energy_above_hull_meV_per_atom": 23, "magnetic_order": "antiferromagnetic"}, "notes_on_the_results": {"notes": ["Every transition is moved up by 0.48 eV, which makes the least direct gap 2.11 eV, as in HSE06. That is also its band gap.", "The transition across r²SCAN+rVV10's least direct gap is forbidden or nearly so: its Kane energy 2|p|²/m is under 0.01 eV. The first transition at that point whose mean Kane energy is 1 eV or more lies 0.88 eV higher.", "Direct absorption that is under 1 per μm, but can still matter in a thick piece, begins at the least direct gap of 2.11 eV.", "The polarisations' onsets lie close together: their spread, from where one reaches 1 per μm to where all do, is 0.06 eV.", "Up to 9 eV, the mean ε₂, smoothed by 0.1 eV, has a peak of 10 at 5.8 eV.", "The mean index rises by 0.3428 from 656 to 486 nm, for an Abbe number of 5.3, which doesn't count, since the crystal absorbs at or near those wavelengths.", "Sunlight (AM1.5G) offers 12.4 mA/cm² above the band gap of 2.11 eV, of which a film 500 nm thick on a mirror, with no reflection at its front, absorbs 7.2. With only the radiative loss of a perfect absorber with that gap, a film's efficiency would be 11.9%.", "The order of its spins splits polarisations that the given structure makes alike, so the spread of the onsets is unsure, and the birefringence may owe something to that order.", "Spin–orbit coupling, which is left out, narrows the band gap by an estimated 0.14 eV, and may move the onsets by as much. The absorption at 589 nm could then be much stronger.", "The remaining notes are on the crystal's structure and ground state.", "The ground state's band edges weren't searched for again with spin–orbit coupling, so its gap with that may be too wide."]}, "run_times": {"this_property": ["HSE06 single point, 2 runs (48 atoms, 4 k-points, spin-polarised): 81 s to 3.0 min each on 32 vCPUs (Intel Xeon).", "PBEsol+U single point (48 atoms, 4 k-points, spin-polarised): 55 s on 4 vCPUs (Intel Xeon).", "r²SCAN+rVV10 single point with independent-particle optics (48 atoms, 24 k-points, 733 bands, k·p interpolation between the k-points, spin-polarised): 16 min on 16 vCPUs (Intel Xeon).", "r²SCAN+rVV10 single point with independent-particle optics (48 atoms, 24 k-points, 1 k-point for the optics, 215 empty bands, spin-polarised): 11 min on 16 vCPUs (Intel Xeon).", "Together these used 9.6 vCPU-hours."]}}